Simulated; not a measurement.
{"step": "N2* → 2 N*", "covered_by": "F*, 12 in the cell, or 11.8 a nm²", "face": "Ru(0001)", "about": "Part of a network of reactions for the thermal atomic layer deposition of Ru on itself. The slab was cut from the crystal at rev-vdW-DF2's lattice (a = 2.711, c = 4.276 Å), and is 6.4 Å thick, with its lowest 50% of atoms held. In rev-vdW-DF2's tests of this slab with Cl, CO and an adatom, a finer k-mesh than the energies' moved an energy of adsorption by up to 0.01 eV (0.5%), a wider cell (where the site was the same) by 0.01 eV (0.6%), and more held layers by 0.07 eV (3.3%), where the percentages are of those energies' mean size.", "method": "Plane-wave PAW DFT in our DFT code. rev-vdW-DF2 made the structures and vibrations, from starts that learned potentials proposed, and r²SCAN+rVV10, optB88-vdW and RPBE are single points on those structures. optB88-vdW is close kin to rev-vdW-DF2, so their agreement shows little. RPBE has no dispersion, so it binds large fragments too weakly, to the slab and to each other. A star marks what is adsorbed. Energies are electronic, with no zero-point energy unless they say so. PET-MAD ran with D3 dispersion. The slab is Ru64, with its lowest 32 atoms held, in a cell of 1.02 nm² by 22.5 Å, with a dipole correction. Its k-mesh is 2×2 shifted for structures and 3×3 shifted for energies, which are extrapolated from a Gaussian smearing of 0.2 eV. Each energy had a search for lower electronic states. rev-vdW-DF2's also tested for a magnet, and the other methods have spin only where it found one. In a bond or a structure the slab's atoms are marked (s) and the layer's (l), and z is from the slab's highest atom under the layer alone. Atoms count as bonded within 1.22 times the sum of their covalent radii plus 0.1 Å, and hollows of different stacking aren't told apart. Wavenumbers are with the slab held still, so by the reduced mass the stretch of a bond to one of its atoms is too low, by up to about half where that atom is much the lighter. The layer is held still too, so the stretch of a heavy atom's bond to one of its light atoms can be several times too low. The layer's copies are spectators, and whatever the equation names is added to them. Every structure has that same count, which stay whole on the slab but are arranged anew, and its energy is taken against the layer alone, as its own search arranged it, which needn't be the lowest way. What is added can squeeze the spectators into the rest of a small cell, which can cost more than on a wide face at this coverage. Only a metal atom that is added, bare or in a complex, may bond to spectators, and not if one of its ligands is their like. Any other bond to one counts as another species, and so as another step. Whether such a layer would form, or last at a process's temperature, isn't tested here. Each reactant and product is at its lowest found, in a cell of its own with the whole layer.", "the_layer_alone_in_rev-vdW-DF2": {"copies_by_their_bonds": {"F to 3 Ru": 8, "F to 1 Ru": 4}}, "search": "The learned potential PET-MAD began 18 scans and 40 guesses with the bonds half made, tried tops in 112 further arrangements of the spectators, and refined the lowest. DFT tried 3 of its lowest paths, and a lower one may exist. Moves between sites, of the spectators too, are taken to be faster than the step.", "known_errors": ["Against 15 barriers of small molecules on Ru, Rh, Ir and NiAl, derived from measurements (three are those of functionals that match molecular beams, one of them RPBE), the mean absolute error was 0.41 eV (46% of the mean size) in rev-vdW-DF2, 0.50 (55%) in r²SCAN+rVV10, 0.35 (39%) in optB88-vdW and 0.16 (18%) in RPBE. On average rev-vdW-DF2 put the 7 from the gas 0.56 eV (77%) too low, the 5 splittings on the surface 0.29 eV (31%) too low and the 3 recombinations 0.28 eV (22%) too high. In rev-vdW-DF2, 29 differences between them of over 0.2 eV (0.87 on average) were 58% off, and 86% had the right sign. So rev-vdW-DF2 missed our pass mark (0.2 eV and 25%, with differences under 50% off and 85% right in sign). RPBE met it. Trends between faces are barely tested. No measured case had a halogen, a precursor or a large ligand, or was on Mo or a silicide.", "That check is of clean faces. Among spectators only two values were checked, water's binding among O on Ru and CO's barrier to burning among O on Rh (with 0.44 of a layer, against the measured 0.5), and the mean absolute error was 0.18 eV (20% of the mean size) in rev-vdW-DF2, 0.33 (37%) in r²SCAN+rVV10, 0.18 (21%) in optB88-vdW and 0.27 (30%) in RPBE. These are too few for a pass.", "A lower arrangement may exist. A fragment that is no step's reactant has seldom had such a start.", "Of 161 random states and tops on covered faces, a search twice as long from another seed found one lower by over 0.1 eV for 29 (18%), by 1.12 eV at most, and only a higher one for 25. It found one for 1 of the 2 that had none.", "In 14 random cases with no spin in the narrower cells, VASP's r²SCAN+rVV10 gave the saddles' heights over their two ends within 0.008 eV of this program's on average (1.0% of their mean size), and 0.04 eV at worst."], "outcome": "The top is a saddle that was converged on DFT's forces, with a negative curvature along its mode. DFT relaxations from its two sides gave the structures before and after it. Those could stop at 0.05 eV/Å, so either may be a shelf and no true minimum.", "top_above_the_reactants_eV": {"covered": {"rev-vdW-DF2": 3.44, "r²SCAN+rVV10": 3.28, "optB88-vdW": 3.59, "RPBE": 4.16, "range": "0.88 eV, 24% of their mean size (0.31 eV without RPBE)"}, "clean": {"rev-vdW-DF2": 1.43, "r²SCAN+rVV10": 1.45, "optB88-vdW": 1.55, "RPBE": 1.83}}, "top_above_the_free_molecule_eV": {"covered": {"rev-vdW-DF2": 3.04, "r²SCAN+rVV10": 2.92, "optB88-vdW": 3.19, "RPBE": 4.34, "range": "1.42 eV, 42% of their mean size (0.27 eV without RPBE)", "signs": "agree"}, "clean": {"rev-vdW-DF2": 0.69, "r²SCAN+rVV10": 0.61, "optB88-vdW": 0.82, "RPBE": 1.52}}, "top_above_the_products_eV": {"covered": {"rev-vdW-DF2": 3.45, "r²SCAN+rVV10": 3.05, "optB88-vdW": 3.39, "RPBE": 3.85, "range": "0.80 eV, 23% of their mean size (0.40 eV without RPBE)"}, "clean": {"rev-vdW-DF2": 3.12, "r²SCAN+rVV10": 3.36, "optB88-vdW": 3.12, "RPBE": 3.02}}, "reaction_energy_eV": {"covered": {"rev-vdW-DF2": -0.01, "r²SCAN+rVV10": 0.24, "optB88-vdW": 0.2, "RPBE": 0.31, "range": "0.32 eV, 168% of their mean size (0.25 eV without RPBE)", "signs": "too near zero to tell"}, "clean": {"rev-vdW-DF2": -1.69, "r²SCAN+rVV10": -1.9, "optB88-vdW": -1.57, "RPBE": -1.19}}, "rise_of_the_top_from_the_clean_face_eV": {"rev-vdW-DF2": 2.35, "r²SCAN+rVV10": 2.31, "optB88-vdW": 2.36, "RPBE": 2.81, "range": "0.50 eV, 20% of their mean size (0.05 eV without RPBE)", "signs": "agree"}, "rates": {"about": "By transition-state theory, at kT/h over the highest in free energy of the top and the two sides, with no tunnelling, diffusion or count of equivalent paths. Where two fragments meet, a constant is per site, and is to be multiplied by both coverages. The adsorbate's atoms vibrate harmonically on a rigid slab, with imaginary modes and those under 50 cm⁻¹ raised to that, which understates the entropy of what is loosely bound. They leave out the layer's own vibrations and the entropy of its arrangements.", "°C": [200, 300, 400], "forward": {"rev-vdW-DF2_zero_point_change_to_the_top_eV": -0.07, "rev-vdW-DF2_prefactor_over_the_top_at_300_°C_per_s": "5.5e+11", "log10_rate_constant_per_s": {"rev-vdW-DF2": [-24.2, -17.9, -13.5], "r²SCAN+rVV10": [-22.5, -16.5, -12.3], "optB88-vdW": [-25.8, -19.2, -14.6], "RPBE": [-31.8, -24.2, -18.9], "range": [9.3, 7.7, 6.6], "range_without_RPBE": [3.3, 2.7, 2.3]}}, "backward": {"rev-vdW-DF2_zero_point_change_to_the_top_eV": -0.06, "rev-vdW-DF2_prefactor_over_the_top_at_300_°C_per_s": "1.4e+13", "log10_rate_constant_per_s": {"rev-vdW-DF2": [-23.0, -16.7, -12.2], "r²SCAN+rVV10": [-18.7, -13.1, -9.2], "optB88-vdW": [-22.4, -16.1, -11.7], "RPBE": [-27.3, -20.2, -15.2], "range": [8.6, 7.1, 6.0], "range_without_RPBE": [4.3, 3.6, 3.0]}}, "from_the_gas": {"about": "Of an ideal gas that is trapped at every collision, and then either leaves or takes this step, on 15 sites a nm². It assumes a free way to where the path begins, which may be a ready hole in the layer, so the real chance may be orders of magnitude lower.", "collisions_per_site_and_s_at_10_Pa": [15000.0, 14000.0, 13000.0], "log10_chance_per_collision_if_the_way_in_is_free": {"rev-vdW-DF2": [-36.0, -30.3, -26.3], "r²SCAN+rVV10": [-34.7, -29.2, -25.4], "optB88-vdW": [-37.5, -31.6, -27.4], "RPBE": [-49.8, -41.7, -36.0], "range": [15.1, 12.5, 10.6], "range_without_RPBE": [2.8, 2.4, 2.0]}}}, "in_rev-vdW-DF2": {"apart": {"N2*": "N to 1 Ru", "N*": "N to 3 Ru"}, "along_the_path": {"before": {"eV_against_the_top_on_the_structures_mesh": -2.41, "parting_N1–N2_Å": 1.1, "bonded": "it lies clear of the slab"}, "top": {"eV_against_the_top_on_the_structures_mesh": 0.0, "parting_N1–N2_Å": 1.7, "bonded": "N to 3 Ru (×2)"}, "after": {"eV_against_the_top_on_the_structures_mesh": -0.51, "parting_N1–N2_Å": 2.19, "bonded": "N to 3 Ru (×2)"}}, "at_the_top": {"bonds_to_the_slab_Å": {"N1–Ru(s)": [1.97, 2.02, 2.04], "N2–Ru(s)": [1.97, 2.02, 2.03]}, "own_bonds_Å": {"N1–N2": 1.7}, "bader_charge_e": -1.1, "bader_charges_e": {"N1": -0.56, "N2": -0.54}, "work_function_eV": {"the_layer_alone": 7.5, "with_it": 7.55}, "wavenumbers_cm-1": "567i 373 388 439 458 531", "to_the_nearest_spectators_Å": ["N2–F(l) 2.75", "N2–F(l) 2.80", "N2–F(l) 2.83"], "structure_Å": "N1 0.00 0.00 1.21; N2 0.01 -1.70 1.21; Ru(s) -1.46 -0.85 0.10; Ru(s) 1.47 -0.86 0.10; Ru(s) 0.03 1.56 0.00; Ru(s) 0.01 -3.26 0.01; F(l) -2.68 -1.39 1.70; F(l) 1.44 -4.09 1.58; F(l) -1.44 -4.09 1.58"}}, "notes": ["In RPBE the reactant lies above the free molecule at this structure, so barriers and rates from that state mean little there."], "run_times": ["a search for a fragment's layers with the learned potential PET-MAD (88 atoms): 1,569 s on 16 vCPUs (AMD EPYC).", "anneals by molecular dynamics, and relaxations with a learned potential, and not DFT (76 atoms): 120 s on one shared H100.", "relaxations with a learned potential, and not DFT (76 atoms): 2 s on one shared H100.", "rev-vdW-DF2 relaxation of a slab in our DFT code, 4 runs (76 atoms): 44 to 110 s each on 16 vCPUs (AMD EPYC).", "rev-vdW-DF2 single point on a slab in our DFT code, with a search for lower electronic states, 3 runs (76 to 78 atoms): 32 to 321 s each on 16 vCPUs (AMD EPYC, Intel Xeon).", "a search for a fragment's poses with the learned potential PET-MAD (66 atoms): 91 s on 16 vCPUs (AMD EPYC).", "a search for a step's saddles with the learned potential PET-MAD, 2 runs (66 to 78 atoms): 223 to 1,136 s each on 16 vCPUs (AMD EPYC).", "a search for a fragment's poses among spectators with the learned potential PET-MAD (78 atoms): 375 s on 16 vCPUs (Intel Xeon).", "rev-vdW-DF2 search for a saddle and its ends in our DFT code, with the learned potential PET-MAD choosing the steps (78 atoms): 759 s on 16 vCPUs (AMD EPYC).", "r²SCAN+rVV10 single point on a slab in our DFT code, with a search for lower electronic states, 2 runs (76 to 78 atoms): 122 to 182 s each on 16 vCPUs (AMD EPYC, Intel Xeon).", "optB88-vdW single point on a slab in our DFT code, with a search for lower electronic states, 2 runs (76 to 78 atoms): 39 to 140 s each on 16 vCPUs (AMD EPYC, Intel Xeon).", "RPBE single point on a slab in our DFT code, with a search for lower electronic states, 2 runs (76 to 78 atoms): 35 to 107 s each on 16 vCPUs (AMD EPYC, Intel Xeon).", "rev-vdW-DF2 force constants of an adsorbate by finite differences in our DFT code (78 atoms): 622 s on 16 vCPUs (Intel Xeon)."]}